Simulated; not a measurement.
{"formula": "CuRuO4", "space_group": "P2_1/c", "property": "plasma frequency and Fermi velocity", "method": {"name": "r²SCAN+U (U = 3 eV on Cu)", "program": "The DFT code and BoltzTraP2 26.3.1", "known_error": "In our tests on 28 metals, its plasma frequencies missed the measured ones by 13% in the median and were mostly too high, most of all in the magnets Fe and FeSn, at 1.7 and 2.6 times the measured."}, "notes": ["BoltzTraP2 interpolated the bands from 1230 irreducible k-points. The sums over the Fermi surface are at 300 K, without spin–orbit coupling. The plasma frequency is Drude's, unscreened. All electrons are taken to have one mean free path λ, which isn't calculated. Correlations that make electrons heavier are left out.", "These figures depend on the U, and this method can leave a real Mott insulator metallic.", "These are the figures of the magnetic order that is given, and can change much with that order.", "The remaining notes are on the crystal's structure and ground state.", "r²SCAN+U can choose the wrong magnetic order, or give one to a crystal that really has none."], "caution": "The crystal's structure or ground state is in some doubt; see the notes after the results.", "values": {"plasma_frequency_eV": 1.72, "rms_fermi_velocity_1e5_m_per_s": 2.24, "resistivity_times_mean_free_path_1e-16_ohm_m2": 44.0, "lowest_plasma_frequency_eV": 0.68, "highest_plasma_frequency_eV": 2.27, "resistivity_times_mean_free_path_along_best_axis_1e-16_ohm_m2": 30.8, "resistivity_times_mean_free_path_along_worst_axis_1e-16_ohm_m2": 164, "spin_polarisation_of_current_percent": -35}, "structure": {"cell": {"a": 5.317, "b": 4.486, "c": 5.532, "beta": 109.03}, "sites": [["Cu", "2a", 0, 0, 0], ["Ru", "2d", 0.5, 0, 0.5], ["O", "4e", 0.1816, 0.1974, 0.3943], ["O", "4e", 0.3503, 0.7171, 0.6776]], "relaxed_in": "r²SCAN+U (U = 3 eV on Cu)", "starting_structure": "a calculated one from the Alexandria database"}, "ground_state": {"method": "r²SCAN+U", "program": "dft", "energy_above_hull_meV_per_atom": 46, "magnetic_order": "ferrimagnetic", "kind_of_order_is_decided_in_this_method": false}, "notes_on_the_results": {"notes": ["The plasma frequency is 2.27 eV at 2° from c, 1.82 along b and 0.68 at 2° from the normal to the bc plane, with a root mean square of 1.72.", "The resistivity times λ is 30.8 × 10⁻¹⁶ Ω m² at 4° from c, 33.8 along b and 164 at 4° from the normal to the bc plane, with a harmonic mean of 44.0.", "The mean plasma frequency is 0.98 eV for the majority spin and 1.41 eV for the minority spin, which add in squares. In these sums the two spins have 0.18 and 0.06 states per eV and atom, with root-mean-square velocities of 1.47 and 3.72 × 10⁵ m/s. With one relaxation time, the current's spin polarisation is 35%, in favour of the minority spin.", "The remaining notes are on the crystal's structure and ground state.", "The magnetic order is undecided, since the lowest states are too close to rank with confidence.", "The crystal comes out as a metal with its U, which suits insulators: a U favours moments, and an order of charges or orbitals that would open a gap can be missed.", "The ground state leaves out spin–orbit coupling, which is strong on Ru, and can change or remove the moments, and with them the order and any gap."]}, "run_times": {"this_property": ["r²SCAN+U single point with band energies, 6 runs (12 atoms, 720 k-points, spin-polarised): from 28 s (bands at 320 k-points) to 58 s (bands at 474 k-points) on 16 vCPUs (AMD EPYC), summing to 4.1 min.", "BoltzTraP2, band interpolation and Boltzmann transport, 3 runs (12 atoms, 10 bands): from 6 s (185 irreducible k-points) to 14 s (1,230 irreducible k-points) on 4 vCPUs (AMD EPYC), summing to 27 s.", "Together these used 68 vCPU-minutes."]}}